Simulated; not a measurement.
{"material": "amorphous La₆₀Al₃₃Sc₇ oxynitride with 43% N", "family": "amorphous high-κ oxides", "design": {"base": "La", "second": "Sc", "second_percent": 7, "third": "Al", "third_percent": 33, "fourth": null, "fourth_percent": 0, "nitrogen": 43}, "nominal_atomic_percent": {"Al": 14.77, "La": 26.85, "N": 23.76, "O": 31.49, "Sc": 3.13}, "method": "One cell of this glass, which learned potentials quenched from the melt and DFT then relaxed. One cell's values scatter about the glass's. Springs kept the hot anions from pairing. So fast a quench leaves more disorder than a real glass has, and the composition may really crystallise or unmix. VASP then calculated the cells in r²SCAN+rVV10 at one k-point, without spin. A cell counts as relaxed if no force is over 0.15 eV/Å. A learned potential proposes how the ions follow a strain or a field, and directions in which it slides are pinned. That can leave one cell's modulus a fifth too high. The moduli are Voigt's averages, an upper bound. Neighbours are counted within 1.32 times the cation's usual distance to its three nearest anions, and their means are over the cations. The mean bond length averages each kind of bond's median. The formation energy is from the elements' crystals and molecules, whose runs had their own cutoff and k-meshes, with no correction. The electrons' responses are plain r²SCAN's. The spectrum is of independent electrons on a finer mesh, with the empty bands raised by HSE06's shift. Tauc's line is fitted where α is 30,000 to 200,000 per cm, and no gap is given where it ends well below the cells' lowest transitions. The index is at 633 nm, from ε∞ in a finite field, with that spectrum's dispersion.", "check_against_measurements": {"summary": "Against measurements on dense films and bulk glasses of oxides and oxynitrides, this method's mean error, and its root-mean-square error in a change, were: density 1% low and 5% (45 cases); Young's modulus 18% low and 21% (29 cases); index 1% high and 3% (34 cases); dielectric constant κ 3% low and 37% (76 cases); Tauc gap 13% low and 23% (31 cases, and 1 with no value). Over amorphous materials of all sorts, they were 1% high and 2% for 50 bond lengths, and 1% high and 13% for 53 coordination numbers. No formation energy or thermal conductivity was compared.", "properties": {"density": {"bar": "met", "least_change_taken_as_resolved": "12%"}, "Young's modulus": {"bar": "missed, with an error in a change of 21% (23% among films), against a bar of 11% and 64% for predicting no change", "least_change_taken_as_resolved": "26%"}, "refractive index": {"bar": "missed, with an error in a change of 4.1% among films, against a bar of 3.5% and 19% for predicting no change", "least_change_taken_as_resolved": "7%"}, "dielectric constant κ": {"bar": "missed, with an error in a change of 37% (45% among films), against a bar of 15% and 90% for predicting no change", "least_change_taken_as_resolved": "57%"}, "Tauc gap": {"bar": "missed, with an error in a change of 23%, against a bar of 9% and 39% for predicting no change", "least_change_taken_as_resolved": "26%"}, "mean bond length": {"bar": "missed, with an error in a change of 2.7% among films, against a bar of 2% and 22% for predicting no change", "least_change_taken_as_resolved": "4%"}, "mean coordination number": {"bar": "missed, with an error in a change of 13% (15% among films), against a bar of 10% and 69% for predicting no change", "least_change_taken_as_resolved": "17%"}}}, "known_limit": "In the comparison with measurements, five of nine films with much La or Zr had a calculated κ of 1.6 to 1.8 times the measured one, though two of LaLuO₃ had a third too little. So a rise in κ that comes from adding either may not be real.", "atoms_in_the_cell": {"Al": 15, "La": 26, "N": 24, "O": 30, "Sc": 3}, "density_g_per_cm3": 5.45, "youngs_modulus_gpa": 87.103, "mean_coordination": 5.455, "mean_bond_length_angstrom": 2.335, "formation_energy_ev_per_atom": -2.569, "static_dielectric_constant": 29.395, "refractive_index": 2.276, "tauc_gap_ev": 3.241, "bulk_modulus_gpa": 93.668, "shear_modulus_gpa": 32.38, "electronic_dielectric_constant": 4.894, "hse06_gap_between_levels_at_gamma_ev": 3.338, "failures": [], "structure_from_the_learned_potential": {"cubic_cell_side_angstrom": 11.5, "positions_angstrom": {"Al": [[8.362, 8.898, 5.038], [3.271, 1.012, 10.071], [1.534, 1.394, 4.889], [0.364, 10.761, 9.546], [5.922, 1.552, 7.547], [5.931, 10.241, 6.7], [10.895, 2.841, 6.513], [5.782, 4.8, 7.82], [1.001, 0.682, 7.528], [6.397, 11.03, 4.388], [10.671, 9.145, 7.303], [8.105, 4.907, 10.08], [3.36, 11.335, 7.716], [8.481, 6.908, 3.465], [8.399, 2.743, 8.752]], "La": [[3.04, 9.021, 11.262], [2.857, 3.114, 7.233], [8.411, 4.843, 6.195], [2.626, 3.817, 1.593], [4.031, 7.473, 7.778], [11.142, 3.694, 3.355], [4.72, 2.704, 4.326], [2.533, 5.148, 9.844], [5.608, 3.034, 10.446], [0.323, 7.805, 2.451], [3.813, 6.709, 2.601], [10.141, 5.168, 0.553], [5.997, 10.804, 10.019], [6.631, 9.234, 2.062], [8.513, 1.724, 4.7], [3.1, 9.915, 4.681], [9.835, 9.703, 0.03], [11.38, 7.323, 9.601], [6.925, 4.331, 2.236], [1.059, 6.319, 5.626], [10.882, 10.628, 4.285], [8.573, 1.434, 0.682], [0.019, 2.505, 10.208], [1.293, 0.435, 1.421], [7.764, 7.826, 8.444], [9.069, 11.367, 8.043]], "N": [[1.959, 0.17, 9.133], [4.786, 5.136, 9.277], [4.631, 4.449, 2.988], [9.154, 2.544, 7.088], [6.252, 0.52, 5.989], [0.458, 2.619, 1.297], [9.476, 9.776, 6.07], [5.11, 10.826, 3.103], [2.414, 0.584, 6.304], [9.114, 3.335, 10.41], [6.967, 5.252, 11.448], [7.153, 1.423, 9.02], [0.649, 2.506, 7.802], [10.55, 0.299, 10.46], [6.197, 6.281, 6.858], [11.431, 10.75, 7.702], [6.306, 2.134, 1.003], [1.231, 5.645, 2.985], [11.161, 1.692, 4.987], [4.457, 1.07, 8.596], [4.186, 9.814, 7.13], [9.718, 9.032, 9.042], [6.552, 9.27, 5.184], [3.962, 11.371, 11.374]], "O": [[7.554, 10.563, 0.296], [11.463, 7.57, 7.23], [7.035, 10.046, 8.065], [11.059, 10.422, 1.968], [0.318, 5.026, 10.567], [3.602, 5.718, 0.336], [2.987, 2.724, 10.575], [2.458, 5.477, 7.245], [9.005, 2.753, 2.522], [2.389, 2.976, 4.888], [7.408, 4.302, 8.512], [10.829, 4.517, 5.743], [9.391, 5.608, 2.835], [10.556, 7.411, 0.473], [5.071, 8.019, 0.902], [9.135, 6.234, 9.63], [8.4, 7.067, 5.252], [3.353, 1.779, 2.33], [1.587, 0.063, 3.701], [5.705, 8.09, 9.634], [5.395, 3.239, 6.978], [2.382, 8.577, 1.897], [0.925, 8.757, 4.593], [8.928, 8.608, 3.279], [0.735, 9.447, 10.696], [7.968, 11.311, 3.592], [3.966, 7.536, 4.907], [2.498, 7.469, 9.561], [6.723, 6.84, 3.146], [7.226, 3.649, 4.64]], "Sc": [[5.387, 6.476, 10.947], [4.829, 0.732, 1.571], [5.964, 7.232, 5.087]]}}, "structure_relaxed_by_dft": {"cubic_cell_side_angstrom": 11.481, "positions_angstrom": {"Al": [[8.313, 8.906, 5.047], [3.271, 0.993, 10.038], [1.505, 1.373, 4.888], [0.361, 10.708, 9.544], [5.907, 1.548, 7.526], [5.9, 10.234, 6.638], [10.901, 2.812, 6.539], [5.753, 4.783, 7.797], [1.002, 0.634, 7.542], [6.404, 11.058, 4.356], [10.625, 9.106, 7.292], [8.168, 4.929, 9.945], [3.353, 11.298, 7.691], [8.48, 6.916, 3.495], [8.361, 2.69, 8.772]], "La": [[3.035, 9.023, 11.23], [2.836, 3.105, 7.224], [8.574, 4.987, 6.43], [2.619, 3.799, 1.627], [3.999, 7.459, 7.773], [11.138, 3.688, 3.4], [4.685, 2.721, 4.348], [2.543, 5.121, 9.881], [5.607, 3.037, 10.414], [0.31, 7.769, 2.376], [3.816, 6.703, 2.598], [10.082, 5.069, 0.635], [5.969, 10.766, 9.984], [6.62, 9.223, 2.08], [8.473, 1.832, 4.757], [3.098, 9.88, 4.627], [9.799, 9.654, 0.011], [11.33, 7.217, 9.527], [6.939, 4.373, 2.268], [1.134, 6.334, 5.575], [10.828, 10.605, 4.269], [8.542, 1.408, 0.751], [11.472, 2.493, 10.198], [1.284, 0.402, 1.408], [7.681, 7.838, 8.459], [9.038, 11.349, 8.02]], "N": [[1.97, 0.097, 9.136], [4.795, 5.137, 9.293], [4.669, 4.456, 3.042], [9.166, 2.552, 7.132], [6.253, 0.547, 5.959], [0.459, 2.594, 1.328], [9.44, 9.777, 6.067], [5.098, 10.834, 3.097], [2.393, 0.571, 6.297], [9.074, 3.328, 10.406], [7.188, 5.493, 11.375], [7.122, 1.374, 9.012], [0.662, 2.45, 7.828], [10.515, 0.279, 10.43], [6.171, 6.31, 6.907], [11.412, 10.686, 7.707], [6.29, 2.197, 1.023], [1.274, 5.656, 2.965], [11.118, 1.684, 5.003], [4.438, 1.073, 8.563], [4.171, 9.79, 7.083], [9.675, 8.968, 9.038], [6.508, 9.272, 5.119], [3.98, 11.368, 11.356]], "O": [[7.509, 10.535, 0.3], [11.439, 7.55, 7.158], [6.993, 10.042, 7.998], [11.008, 10.408, 1.95], [0.283, 4.975, 10.581], [3.711, 5.628, 0.365], [2.978, 2.702, 10.536], [2.469, 5.457, 7.264], [8.983, 2.865, 2.471], [2.332, 2.967, 4.85], [7.292, 4.172, 8.548], [10.884, 4.495, 5.784], [9.5, 5.693, 2.89], [10.437, 7.314, 0.36], [5.059, 8.013, 0.92], [9.155, 6.015, 8.967], [8.333, 7.086, 5.27], [3.349, 1.766, 2.338], [1.564, 0.05, 3.698], [5.584, 8.145, 9.645], [5.345, 3.226, 6.956], [2.38, 8.577, 1.89], [0.917, 8.692, 4.522], [8.9, 8.625, 3.297], [0.701, 9.398, 10.706], [7.958, 11.399, 3.554], [3.945, 7.491, 4.93], [2.463, 7.423, 9.588], [6.73, 6.827, 3.136], [7.377, 3.824, 4.707]], "Sc": [[5.426, 6.497, 10.935], [4.828, 0.751, 1.569], [5.964, 7.177, 5.089]]}}, "run_times": ["melt and quench on the learned potential PET-MAD-S 1.6 (with VASP's single points, to correct its pressure), 6 runs (96 to 103 atoms): 5,453 to 6,613 s each on 4 vCPUs (AMD EPYC).", "r²SCAN+rVV10 relaxation in VASP, 6 runs (96 to 103 atoms): 786 to 2,583 s each on 16 vCPUs (AMD EPYC, Intel Xeon).", "r²SCAN response to a field in VASP, 4 runs (96 to 103 atoms): 2,902 to 6,145 s each on 16 vCPUs (AMD EPYC).", "r²SCAN+rVV10 force constants in VASP, 4 runs (96 to 103 atoms): 1,264 to 1,486 s each on 16 vCPUs (AMD EPYC, Intel Xeon).", "r²SCAN+rVV10 elastic constants in VASP, 6 runs (96 to 103 atoms): 1,533 to 5,117 s each on 16 vCPUs (AMD EPYC, Intel Xeon).", "HSE06 levels in VASP, 4 runs (96 to 103 atoms): 490 to 674 s each on 16 vCPUs (AMD EPYC).", "r²SCAN optical spectrum in VASP, 4 runs (96 to 103 atoms): 1,104 to 2,170 s each on 16 vCPUs (AMD EPYC)."]}